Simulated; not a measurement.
{"formula": "RbNa2BO3", "space_group": "Pmmn", "property": "infrared spectrum", "method": {"name": "r²SCAN, from the harmonic vibrations at Γ and the Born charges", "program": "dft", "known_error": "In our tests of r²SCAN on 200 measured infrared and Raman lines of 41 crystals, half of the frequencies were within 1.6% and nine in ten within 7%, soft ones worst, but no intensity was compared with a measurement."}, "notes": ["By symmetry, the optical modes are 7Ag + 2B1g + 6B2g + 6B3g, seen in Raman spectra alone; 6B1u + 5B2u + 5B3u, seen in infrared spectra alone; and 2Au, seen in neither.", "Only a few kinds of bond are examined in naming a mode's motion, so it may also stretch others.", "The lines are at their harmonic, transverse frequencies. Stability away from Γ wasn't calculated. Intensities are areas, averaged over directions and for a mole of the formula as it's written. A relative one has the largest as 100, and is null where symmetry forbids the line. Brackets give the direction of the field that is absorbed. Only the main shares of the kinetic energy are given.", "The remaining notes are on the crystal's structure and ground state.", "The gap in r²SCAN is typically 20 to 30% too narrow, by our tests."], "caution": "Some of these results are doubtful; see the notes after them.", "values": {"infrared_active_lines": 16, "strongest_line_cm-1": 1148, "its_intensity_km_per_mol": 1060, "total_intensity_km_per_mol": 3014, "highest_polar_longitudinal_frequency_cm-1": 1328, "lines": [{"frequency_cm-1": 74, "symmetry": "Ag", "relative_intensity": null, "raman_active": true, "kinetic_energy": "Rb 91%"}, {"frequency_cm-1": 82, "symmetry": "B2g", "relative_intensity": null, "raman_active": true, "kinetic_energy": "Rb 89%"}, {"frequency_cm-1": 83, "symmetry": "B3g", "relative_intensity": null, "raman_active": true, "kinetic_energy": "Rb 97%"}, {"frequency_cm-1": 101, "symmetry": "B2u (∥ b)", "relative_intensity": 2, "raman_active": false, "kinetic_energy": "Rb 55%, Na 23%, O 20%"}, {"frequency_cm-1": 114, "symmetry": "B1u (∥ c)", "relative_intensity": 5, "raman_active": false, "kinetic_energy": "Rb 54%, O 30%"}, {"frequency_cm-1": 116, "symmetry": "B3u (∥ a)", "relative_intensity": 2, "raman_active": false, "kinetic_energy": "Rb 52%, Na 27%, O 19%"}, {"frequency_cm-1": 130, "symmetry": "Au", "relative_intensity": null, "raman_active": false, "kinetic_energy": "Na 53%, O 47%"}, {"frequency_cm-1": 140, "symmetry": "B3g", "relative_intensity": null, "raman_active": true, "kinetic_energy": "Na 52%, O 46%"}, {"frequency_cm-1": 142, "symmetry": "Ag", "relative_intensity": null, "raman_active": true, "kinetic_energy": "O 56%, Na 23%", "motion": "shifts BO₃ groups"}, {"frequency_cm-1": 166, "symmetry": "B2g", "relative_intensity": null, "raman_active": true, "kinetic_energy": "O 64%, Na 18%, B 16%", "motion": "shifts BO₃ groups"}, {"frequency_cm-1": 177, "symmetry": "B2u (∥ b)", "relative_intensity": 0, "raman_active": false, "kinetic_energy": "O 62%, Na 38%", "motion": "turns BO₃ groups"}, {"frequency_cm-1": 194, "symmetry": "B2g", "relative_intensity": null, "raman_active": true, "kinetic_energy": "O 89%", "motion": "turns BO₃ groups"}, {"frequency_cm-1": 196, "symmetry": "B3u (∥ a)", "relative_intensity": 6, "raman_active": false, "kinetic_energy": "O 91%", "motion": "turns BO₃ groups"}, {"frequency_cm-1": 200, "symmetry": "B1g", "relative_intensity": null, "raman_active": true, "kinetic_energy": "Na 70%, O 30%"}, {"frequency_cm-1": 207, "symmetry": "Au", "relative_intensity": null, "raman_active": false, "kinetic_energy": "O 53%, Na 47%"}, {"frequency_cm-1": 213, "symmetry": "B3g", "relative_intensity": null, "raman_active": true, "kinetic_energy": "Na 93%"}, {"frequency_cm-1": 220, "symmetry": "B2u (∥ b)", "relative_intensity": 2, "raman_active": false, "kinetic_energy": "Na 64%, O 34%"}, {"frequency_cm-1": 230, "symmetry": "B3g", "relative_intensity": null, "raman_active": true, "kinetic_energy": "Na 49%, O 48%"}, {"frequency_cm-1": 251, "symmetry": "B3u (∥ a)", "relative_intensity": 20, "raman_active": false, "kinetic_energy": "O 48%, Na 46%"}, {"frequency_cm-1": 254, "symmetry": "B1g", "relative_intensity": null, "raman_active": true, "kinetic_energy": "O 70%, Na 30%", "motion": "turns BO₃ groups"}, {"frequency_cm-1": 255, "symmetry": "Ag", "relative_intensity": null, "raman_active": true, "kinetic_energy": "Na 71%, O 25%"}, {"frequency_cm-1": 259, "symmetry": "B2g", "relative_intensity": null, "raman_active": true, "kinetic_energy": "Na 74%, O 22%"}, {"frequency_cm-1": 261, "symmetry": "B2u (∥ b)", "relative_intensity": 22, "raman_active": false, "kinetic_energy": "Na 51%, O 43%"}, {"frequency_cm-1": 264, "symmetry": "Ag", "relative_intensity": null, "raman_active": true, "kinetic_energy": "Na 99%"}, {"frequency_cm-1": 268, "symmetry": "B1u (∥ c)", "relative_intensity": 24, "raman_active": false, "kinetic_energy": "Na 66%, O 28%"}, {"frequency_cm-1": 277, "symmetry": "B3g", "relative_intensity": null, "raman_active": true, "kinetic_energy": "O 83%", "motion": "shifts BO₃ groups"}, {"frequency_cm-1": 295, "symmetry": "B1u (∥ c)", "relative_intensity": 1, "raman_active": false, "kinetic_energy": "Na 99%"}, {"frequency_cm-1": 553, "symmetry": "B3u (∥ a)", "relative_intensity": 1, "raman_active": false, "kinetic_energy": "O 92%", "motion": "bends BO₃ groups"}, {"frequency_cm-1": 559, "symmetry": "B2g", "relative_intensity": null, "raman_active": true, "kinetic_energy": "O 92%", "motion": "bends BO₃ groups"}, {"frequency_cm-1": 601, "symmetry": "Ag", "relative_intensity": null, "raman_active": true, "kinetic_energy": "O 91%", "motion": "bends BO₃ groups"}, {"frequency_cm-1": 604, "symmetry": "B1u (∥ c)", "relative_intensity": 0, "raman_active": false, "kinetic_energy": "O 90%", "motion": "bends BO₃ groups"}, {"frequency_cm-1": 793, "symmetry": "B2u (∥ b)", "relative_intensity": 7, "raman_active": false, "kinetic_energy": "B 84%, O 15%", "motion": "bends BO₃ groups"}, {"frequency_cm-1": 795, "symmetry": "B3g", "relative_intensity": null, "raman_active": true, "kinetic_energy": "B 83%, O 17%", "motion": "bends BO₃ groups"}, {"frequency_cm-1": 900, "symmetry": "Ag", "relative_intensity": null, "raman_active": true, "kinetic_energy": "O 100%", "motion": "stretches B–O symmetrically"}, {"frequency_cm-1": 901, "symmetry": "B1u (∥ c)", "relative_intensity": 0, "raman_active": false, "kinetic_energy": "O 100%", "motion": "stretches B–O symmetrically"}, {"frequency_cm-1": 1148, "symmetry": "B3u (∥ a)", "relative_intensity": 100, "raman_active": false, "kinetic_energy": "B 74%, O 26%", "motion": "stretches B–O antisymmetrically"}, {"frequency_cm-1": 1179, "symmetry": "B2g", "relative_intensity": null, "raman_active": true, "kinetic_energy": "B 74%, O 26%", "motion": "stretches B–O antisymmetrically"}, {"frequency_cm-1": 1248, "symmetry": "B1u (∥ c)", "relative_intensity": 90, "raman_active": false, "kinetic_energy": "B 74%, O 26%", "motion": "stretches B–O antisymmetrically"}, {"frequency_cm-1": 1251, "symmetry": "Ag", "relative_intensity": null, "raman_active": true, "kinetic_energy": "B 74%, O 26%", "motion": "stretches B–O antisymmetrically"}]}, "structure": {"origin_choice": 2, "cell": {"a": 5.668, "b": 6.084, "c": 5.526}, "sites": [["Rb", "2a", 0.25, 0.25, 0.1104], ["Na", "4e", 0.25, 0.5187, 0.6343], ["B", "2b", 0.25, 0.75, 0.2133], ["O", "2b", 0.25, 0.75, 0.9639], ["O", "4f", 0.5398, 0.25, 0.655]], "relaxed_in": "r²SCAN", "starting_structure": "a measured one from the Crystallography Open Database"}, "ground_state": {"method": "r²SCAN", "program": "dft", "energy_above_hull_meV_per_atom": 0, "magnetic_order": "none"}, "notes_on_the_results": {"notes": ["The second strongest line, at 1248 cm⁻¹, is 90% as strong as the strongest, so a small error could make them change places.", "The Born charges, as means over directions and each element's atoms, are 1.19 for Rb, 1.03 for Na, 1.71 for B and −1.65 for O. A line's dipole needn't follow from the mean Born charges, since their principal values run from 0.29 to 2.46 for B and from −2.37 to −1.14 for O."]}, "run_times": {"this_property": ["r²SCAN DFPT Γ-point phonons, permittivity and Born charges with their ground state (14 atoms, 54 k-points, further k-points of its own for the field's response): 25 s on 16 vCPUs (AMD EPYC)."]}}